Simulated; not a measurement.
{"material": "amorphous SiO₂/largely crystalline HfO₂ with an oxide layer of Hg, at 10.9×10¹⁴ cations/cm²", "family": "thinner and thicker dipole layers between amorphous silica and largely crystalline hafnia", "design": {"dopant": "Hg", "codopant": null, "share": 50, "cations": 12}, "added_cations_1e14_per_cm2": {"Hg": 10.88}, "method": "Learned potentials made this structure. NEP89 quenched the two films, and PET-MAD relaxed them, and then, with every mass set to 25 u, melted the middle of the stack at 5000 K, held it at 3200 K for 4.5 ps, cooled it to 1400 K in 9 ps and then to 100 K, and relaxed it. r²SCAN at 500 eV (PAW, Γ point, dipole correction) then relaxed it for up to 12 steps, towards 0.12 eV/Å. Atoms tagged 0 stayed where the potentials put them, and those tagged 2 moved as one body. The undoped stacks' and crystalline oxides' values were calculated beforehand in the DFT code, with the same PAW files. A threshold shift is the vacuum step of a blank, which is the same stack with a layer of HfO₂, less this stack's. The blank's layer has as many cations as this one. What HSE06 adds to the blank is taken from a blank with eight. No cell was tested for whether bonds still join the silica to the hafnia.", "check_against_measurements": "At this dose the method failed its check. With La, Al and Y, mean shifts from the blank were 0.37 V off, where predicting no shift gives 0.29, though the three came out in the measured order. From the stack with no layer, which wasn't the check's zero, they were 0.20 V off. The measured values were interpolated or scaled from other doses, and the other elements and quantities are unchecked at this one. No measured shift was compared for Hg.", "limits": "There is no silicon channel, gate metal or fixed charge, and the layer was put at the interface by hand. The potentials have no explicit long-range electrostatics. PET-MAD's energies favour large dipoles more than r²SCAN's do, so it probably exaggerates differences between layers. The slab's free faces can set its gap. The melt's height is fixed by an assumed volume for each oxide, which the added thickness mostly repeats.", "note": "This is one small glass. Its step scatters from glass to glass by 0.6 to 1.2 V, depending on the layer, so only the mean of many is a prediction. A state's shares are as the DFT code divides it among the atoms, and another division would give other shares.", "zero_of_the_shifts": "The blank only adds HfO₂ to HfO₂, which should shift nothing, yet its vacuum step lies 0.41 ± 0.05 V from that of the stack with no layer, for an unknown cause. So the zero of these shifts is unsure by about that much, and those from the blank were mostly more negative than the measured ones.", "r2SCAN": {"vacuum_step_hafnia_less_silica_eV": -0.536, "slab_gap_eV": 0.755, "highest_filled_state_shares": {"O": 0.77, "Si": 0.0, "Hf": 0.01, "Hg": 0.22}, "lowest_empty_state_shares": {"O": 0.46, "Si": 0.0, "Hf": 0.02, "Hg": 0.52}, "threshold_shift_V": -1.303, "largest_force_left_eV_per_angstrom": 1.589, "dopants": {"Hg": {"effective_coordination_number": 2.66, "oxygen_bond_angstrom": 2.161, "share_of_its_oxygens_on_Si": 0.15, "share_of_its_oxygens_on_Hf": 0.65}}, "Si_O_Si_bridges": 46, "oxygens_on_one_Si": 4, "O_O_bonds": 1}, "structure_from_the_learned_potentials": {"cell_angstrom": [10.5, 10.5, 30.0], "elements": "O O O O O Si Si O O O O O O O Si O O Si O O O Si Si Si Si O O Si O O O Si O Si O O O O O O O Si O O O Si O Si O O Si Si O O Si O Si O O Si Si O O O Si O Si O O Si O Si O O O O Hf Hf O Hf Hf O O O O O O O O Hf O O Hf Hf O Hf O Hf Hf O O O Hf O Hf Hf O Hf O Hf O O O O Hf O Hf Hf O Hf O Hf O Hf O O O O O O O O O O O O O O O Hf Hf Hf O O Hg O O Hg O Hg Hg O Hg Hg O O Hg O Hg Hg O O Hg Hg O Hg O O", "tags": "000100001100000111100001011101001111100100100110101111101101001110011110211212212211111222212122211111211222112122121222111211122212112221212112111111111111111111111111", "positions_angstrom": [[8.595, 2.858, 5.042], [7.49, 2.323, 7.353], [4.572, 2.184, 7.637], [4.582, 6.31, 11.738], [8.938, 7.068, 8.294], [7.246, 3.088, 5.944], [4.482, 1.883, 6.048], [7.182, 4.684, 6.226], [7.994, 2.995, 11.471], [4.872, 0.07, 9.238], [0.291, 10.341, 7.707], [3.583, 8.041, 5.591], [9.866, 8.601, 6.001], [5.073, 6.066, 6.155], [10.054, 2.414, 5.645], [10.06, 4.677, 11.416], [2.033, 5.51, 11.879], [4.773, 1.688, 9.137], [3.45, 2.164, 9.935], [5.875, 2.416, 5.364], [7.478, 7.368, 6.192], [3.532, 6.531, 6.195], [8.811, 2.454, 8.275], [4.435, 7.935, 11.698], [6.568, 6.095, 6.729], [8.852, 3.784, 9.159], [2.436, 10.314, 10.206], [4.356, 2.396, 12.875], [2.935, 6.519, 7.715], [3.445, 4.921, 9.759], [10.207, 0.818, 5.307], [3.209, 9.513, 6.178], [4.062, 3.826, 12.167], [10.084, 8.814, 11.597], [1.027, 1.947, 11.091], [4.467, 2.544, 14.491], [8.98, 1.149, 9.185], [2.65, 5.409, 5.381], [6.499, 6.269, 8.35], [6.128, 2.25, 9.829], [4.184, 0.282, 5.803], [2.167, 3.931, 5.922], [1.004, 5.734, 9.446], [8.343, 9.506, 7.82], [10.048, 2.59, 7.255], [7.672, 6.796, 9.33], [3.253, 1.312, 12.378], [9.527, 10.202, 8.717], [7.891, 5.702, 10.518], [0.786, 3.398, 5.218], [3.549, 5.121, 11.371], [2.477, 1.289, 10.909], [9.92, 9.418, 10.081], [4.025, 8.25, 10.132], [0.67, 5.814, 11.038], [2.064, 4.099, 7.556], [3.585, 9.568, 9.319], [3.423, 8.52, 12.756], [1.741, 9.798, 5.583], [8.674, 4.267, 10.677], [8.673, 8.107, 7.025], [3.147, 9.31, 7.78], [0.138, 7.28, 11.439], [5.854, 8.672, 12.07], [7.192, 9.113, 11.307], [3.262, 2.797, 5.517], [2.335, 5.307, 8.627], [7.231, 8.223, 9.954], [7.333, 0.236, 11.154], [6.879, 1.807, 11.198], [8.505, 8.616, 12.163], [0.245, 10.005, 6.117], [3.813, 2.749, 24.891], [10.161, 2.746, 21.281], [0.63, 9.817, 17.462], [1.372, 2.748, 24.951], [3.514, 7.991, 20.804], [2.521, 4.498, 24.526], [9.021, 7.997, 22.937], [6.104, 9.72, 19.581], [10.433, 6.247, 23.427], [9.062, 9.752, 24.887], [5.987, 9.718, 17.336], [10.2, 6.261, 21.352], [7.646, 2.984, 20.601], [7.583, 9.721, 21.118], [2.37, 2.838, 20.929], [9.061, 2.752, 24.89], [6.62, 2.75, 24.944], [2.52, 0.997, 24.525], [6.301, 1.0, 23.126], [4.855, 6.212, 21.3], [7.767, 4.499, 24.518], [8.884, 4.545, 20.879], [1.372, 9.746, 24.95], [10.434, 2.749, 23.421], [9.024, 1.006, 22.933], [0.892, 9.714, 19.45], [3.645, 4.519, 20.822], [4.794, 8.124, 19.287], [4.234, 5.722, 15.723], [3.963, 7.01, 15.466], [2.52, 7.996, 24.527], [6.736, 2.806, 17.462], [8.715, 8.03, 20.749], [5.182, 6.25, 23.417], [6.297, 4.5, 23.127], [7.768, 7.998, 24.519], [7.543, 8.335, 19.05], [0.874, 2.713, 19.518], [3.773, 1.0, 22.939], [10.488, 1.259, 14.921], [6.621, 6.25, 24.943], [3.814, 9.752, 24.897], [3.441, 0.995, 20.803], [3.772, 8.004, 22.94], [0.929, 6.31, 19.739], [7.77, 1.0, 24.517], [1.049, 0.998, 23.135], [10.436, 9.747, 23.42], [10.126, 9.787, 21.183], [8.746, 0.973, 20.781], [10.161, 4.567, 19.32], [5.183, 2.749, 23.418], [10.07, 1.105, 19.299], [8.172, 4.138, 15.166], [7.76, 6.172, 20.697], [1.047, 4.5, 23.14], [1.374, 6.247, 24.958], [3.816, 6.25, 24.894], [0.237, 7.858, 15.064], [6.621, 9.75, 24.945], [0.969, 3.041, 17.329], [2.368, 9.742, 20.972], [9.018, 4.505, 22.934], [3.77, 4.503, 22.937], [9.062, 6.249, 24.898], [2.073, 1.025, 19.21], [1.049, 7.994, 23.138], [0.113, 9.792, 15.63], [5.182, 9.75, 23.421], [6.046, 2.55, 19.42], [2.227, 4.675, 19.108], [6.298, 8.001, 23.128], [0.401, 1.611, 12.985], [2.473, 10.253, 15.455], [5.851, 1.9, 12.437], [1.909, 7.924, 13.895], [2.103, 7.926, 19.24], [8.353, 7.51, 14.377], [7.512, 8.021, 16.857], [10.144, 7.907, 19.349], [6.35, 3.238, 14.873], [6.056, 6.286, 19.22], [4.914, 2.719, 21.276], [7.341, 0.876, 19.283], [2.038, 1.518, 16.438], [4.788, 0.96, 19.284], [4.21, 9.804, 16.428], [3.215, 5.103, 17.383], [0.349, 9.635, 12.705], [2.371, 6.206, 21.125], [7.669, 1.049, 16.81], [9.774, 3.354, 16.186], [8.635, 9.932, 15.989], [7.183, 5.255, 16.997], [4.878, 9.776, 21.289], [4.915, 4.254, 19.186]]}, "structure_after_r2SCAN": {"cell_angstrom": [10.5, 10.5, 30.0], "elements": "O O O O O Si Si O O O O O O O Si O O Si O O O Si Si Si Si O O Si O O O Si O Si O O O O O O O Si O O O Si O Si O O Si Si O O Si O Si O O Si Si O O O Si O Si O O Si O Si O O O O Hf Hf O Hf Hf O O O O O O O O Hf O O Hf Hf O Hf O Hf Hf O O O Hf O Hf Hf O Hf O Hf O O O O Hf O Hf Hf O Hf O Hf O Hf O O O O O O O O O O O O O O O Hf Hf Hf O O Hg O O Hg O Hg Hg O Hg Hg O O Hg O Hg Hg O O Hg Hg O Hg O O", "tags": "000100001100000111100001011101001111100100100110101111101101001110011110211212212211111222212122211111211222112122121222111211122212112221212112111111111111111111111111", "positions_angstrom": [[8.595, 2.858, 5.042], [7.49, 2.323, 7.353], [4.572, 2.184, 7.637], [4.514, 6.357, 11.78], [8.938, 7.068, 8.294], [7.246, 3.088, 5.944], [4.482, 1.883, 6.048], [7.182, 4.684, 6.226], [7.914, 3.013, 11.485], [4.871, 0.049, 9.254], [0.291, 10.341, 7.707], [3.583, 8.041, 5.591], [9.866, 8.601, 6.001], [5.073, 6.066, 6.155], [10.054, 2.414, 5.645], [10.009, 4.688, 11.416], [1.979, 5.504, 11.871], [4.806, 1.667, 9.119], [3.512, 2.193, 9.917], [5.875, 2.416, 5.364], [7.478, 7.368, 6.192], [3.532, 6.531, 6.195], [8.811, 2.454, 8.275], [4.341, 7.976, 11.733], [6.568, 6.095, 6.729], [8.82, 3.78, 9.172], [2.389, 10.368, 10.135], [4.231, 2.397, 12.796], [2.935, 6.519, 7.715], [3.441, 4.955, 9.76], [10.207, 0.818, 5.307], [3.209, 9.513, 6.178], [4.038, 3.854, 12.11], [9.96, 8.791, 11.588], [0.999, 2.079, 10.771], [4.346, 2.609, 14.395], [8.984, 1.148, 9.188], [2.65, 5.409, 5.381], [6.499, 6.269, 8.35], [6.177, 2.218, 9.775], [4.184, 0.282, 5.803], [2.167, 3.931, 5.922], [0.991, 5.738, 9.439], [8.343, 9.506, 7.82], [10.048, 2.59, 7.255], [7.656, 6.82, 9.327], [3.064, 1.386, 12.307], [9.527, 10.202, 8.717], [7.86, 5.722, 10.518], [0.786, 3.398, 5.218], [3.51, 5.161, 11.367], [2.425, 1.361, 10.785], [9.892, 9.398, 10.076], [3.928, 8.266, 10.166], [0.627, 5.818, 11.021], [2.064, 4.099, 7.556], [3.556, 9.58, 9.317], [3.278, 8.526, 12.765], [1.741, 9.798, 5.583], [8.612, 4.276, 10.681], [8.673, 8.107, 7.025], [3.147, 9.31, 7.78], [0.101, 7.285, 11.46], [5.745, 8.743, 12.059], [7.12, 9.108, 11.323], [3.262, 2.797, 5.517], [2.335, 5.307, 8.627], [7.166, 8.232, 9.95], [7.338, 0.23, 11.182], [6.833, 1.786, 11.192], [8.416, 8.545, 12.147], [0.245, 10.005, 6.117], [3.299, 3.18, 24.193], [9.687, 3.156, 20.575], [0.156, 10.221, 16.763], [0.858, 3.179, 24.254], [2.989, 8.449, 20.122], [2.007, 4.928, 23.828], [8.507, 8.428, 22.239], [5.61, 10.152, 18.914], [9.919, 6.678, 22.729], [8.548, 10.183, 24.189], [5.554, 10.236, 16.694], [9.703, 6.675, 20.63], [7.173, 3.373, 19.993], [7.092, 10.129, 20.405], [1.891, 3.331, 20.132], [8.547, 3.182, 24.192], [6.106, 3.18, 24.246], [2.006, 1.428, 23.827], [5.787, 1.431, 22.428], [4.348, 6.667, 20.592], [7.253, 4.93, 23.82], [8.436, 4.948, 20.2], [0.858, 10.176, 24.252], [9.92, 3.18, 22.723], [8.51, 1.436, 22.236], [0.405, 10.129, 18.768], [3.164, 4.994, 20.105], [4.26, 8.588, 18.574], [4.794, 6.217, 15.419], [5.075, 7.524, 14.99], [2.006, 8.427, 23.829], [6.685, 3.345, 16.93], [8.23, 8.424, 20.057], [4.668, 6.68, 22.719], [5.783, 4.931, 22.43], [7.254, 8.429, 23.821], [6.984, 8.668, 18.366], [0.369, 3.11, 18.811], [3.259, 1.431, 22.242], [9.95, 1.551, 14.403], [6.107, 6.681, 24.245], [3.3, 10.183, 24.199], [2.959, 1.438, 20.103], [3.258, 8.434, 22.242], [0.457, 6.754, 19.009], [7.256, 1.431, 23.819], [0.535, 1.429, 22.438], [9.922, 10.178, 22.722], [9.622, 10.212, 20.479], [8.273, 1.383, 20.111], [9.74, 4.965, 18.603], [4.669, 3.18, 22.72], [9.57, 1.532, 18.583], [8.002, 4.6, 14.342], [7.282, 6.544, 19.998], [0.533, 4.931, 22.442], [0.86, 6.678, 24.26], [3.302, 6.68, 24.196], [-0.04, 7.882, 14.858], [6.107, 10.181, 24.247], [0.634, 3.428, 16.681], [1.858, 10.195, 20.302], [8.504, 4.936, 22.237], [3.256, 4.934, 22.239], [8.548, 6.679, 24.201], [1.593, 1.427, 18.514], [0.535, 8.424, 22.44], [-0.391, 10.041, 14.94], [4.668, 10.181, 22.724], [5.606, 2.99, 18.793], [1.886, 5.34, 18.266], [5.784, 8.431, 22.43], [0.126, 1.863, 12.571], [2.049, 10.558, 14.842], [5.696, 1.827, 12.332], [1.746, 7.965, 13.884], [1.602, 8.389, 18.556], [8.521, 6.976, 14.426], [6.695, 8.45, 16.01], [9.63, 8.331, 18.639], [6.152, 3.631, 14.476], [5.561, 6.772, 18.604], [4.415, 3.159, 20.566], [6.871, 1.289, 18.592], [1.587, 1.781, 15.89], [4.327, 1.416, 18.59], [3.808, 10.246, 15.752], [3.185, 5.918, 16.742], [0.15, 9.699, 12.697], [1.85, 6.642, 20.438], [7.485, 1.396, 16.293], [9.546, 3.828, 15.46], [8.158, 10.17, 15.283], [7.05, 5.58, 16.612], [4.368, 10.216, 20.584], [4.534, 4.701, 18.496]]}, "run_times": ["melt and quench of 2 cells with the learned potential PET-MAD, 64 runs (168 atoms): 2,185 to 7,542 s each on 4 vCPUs (AMD EPYC, Intel Xeon).", "r²SCAN relaxation, 117 runs (168 atoms): 182 to 1,627 s each on 16 vCPUs (AMD EPYC, Intel Xeon).", "HSE06 single point, 3 runs (168 atoms): 560 to 1,955 s each on 16 vCPUs (AMD EPYC, Intel Xeon)."]}